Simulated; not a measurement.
{"formula": "SrLa4Al4TiO15", "space_group": "Pmma", "property": "effective masses", "method": {"name": "r²SCAN without spin–orbit coupling or phonons, as the bare bands' conductivity masses, averaged over each edge's carriers at 300 K", "program": "The DFT code and BoltzTraP2 26.3.1", "known_error": "In our tests against HSE06 with spin–orbit coupling, r²SCAN's mean masses were 8% off for the electrons of 12 semiconductors and 13% off for the holes of nine, which were mostly too light."}, "notes": ["A carrier's mass is the harmonic mean over directions.", "The distance to the next band is the least at one k-point, among the states within 0.1 eV of the edge.", "Values are capped at 50 mₑ. A heavier mass is only rough, and the interpolation's noise can make it far too light.", "The calculated cell is nearly 10 copies of a smaller one. That folds the bands, so the next band can be the same one, brought from another wavevector.", "The remaining notes are on the crystal's structure and ground state.", "The gap in r²SCAN is typically 20 to 30% too narrow, by our tests."], "structure": {"cell": {"a": 5.381, "b": 3.819, "c": 26.957}, "sites": [["Sr", "2e", 0.25, 0, 0.053], ["La", "2e", 0.25, 0, 0.2522], ["La", "2e", 0.25, 0, 0.4505], ["La", "2e", 0.25, 0, 0.6484], ["La", "2e", 0.25, 0, 0.8455], ["Al", "2f", 0.25, 0.5, 0.1535], ["Al", "2f", 0.25, 0.5, 0.3515], ["Al", "2f", 0.25, 0.5, 0.5495], ["Al", "2f", 0.25, 0.5, 0.7473], ["Ti", "2f", 0.25, 0.5, 0.9479], ["O", "2b", 0, 0.5, 0], ["O", "2d", 0, 0.5, 0.5], ["O", "2e", 0.25, 0, 0.155], ["O", "2e", 0.25, 0, 0.3517], ["O", "2e", 0.25, 0, 0.5495], ["O", "2e", 0.25, 0, 0.7476], ["O", "2e", 0.25, 0, 0.9464], ["O", "4j", -0.0001, 0.5, 0.401], ["O", "4j", -0.0001, 0.5, 0.698], ["O", "4j", 0.0015, 0.5, 0.7971], ["O", "4j", 0.0006, 0.5, 0.8958]], "relaxed_in": "r²SCAN", "starting_structure": "a calculated one from the Materials Project"}, "values": {"electron_mass_mₑ": 2.0, "electron_masses_by_direction_mₑ": {"along b": 0.71, "along a": 8.8, "along c": "over 50"}, "electron_density_of_states_mass_mₑ": 2.7, "effective_density_of_conduction_states_at_300_K_per_cm3": 1.1e+20, "distance_to_the_next_conduction_band_eV": 0.02, "hole_mass_mₑ": 2.5, "hole_masses_by_direction_mₑ": {"along a": 1.5, "along b": 3.2, "along c": 4.2}, "hole_density_of_states_mass_mₑ": 4.9, "effective_density_of_valence_states_at_300_K_per_cm3": 2.7e+20, "distance_to_the_next_valence_band_eV": 0.0}, "ground_state": {"method": "r²SCAN", "program": "dft", "energy_above_hull_meV_per_atom": 7, "magnetic_order": "none"}, "notes_on_the_results": {"notes": ["Electrons: 0.71 mₑ along b, 8.81 along a and over 61000 along c, with a harmonic mean of 1.96. Their density-of-states mass, with all bands and valleys, is 2.65 mₑ. At the edge's own wavevector, the next band lies 0.05 eV higher. Among the states within 0.1 eV of the edge, that vertical distance falls to about 0.02 eV."]}, "run_times": {"this_property": ["r²SCAN single point with band energies, 7 runs (50 atoms, 24 k-points): from 13 s (bands at 25 k-points) to 2.2 min (bands at 320 k-points) on 16 vCPUs (AMD EPYC), summing to 6.9 min.", "BoltzTraP2, band interpolation and Boltzmann transport (50 atoms, 17 bands, 429 irreducible k-points): 12 s on 4 vCPUs (Intel Xeon).", "Together these used 1.8 vCPU-hours."]}}